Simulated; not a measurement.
{"formula": "Pd3Pt", "space_group": "Cmmm", "property": "magnetocrystalline anisotropy and orbital moments", "method": {"name": "r²SCAN with spin–orbit coupling, in the projected form, by second variation, summed by tetrahedra, without the spins' canting", "program": "dft", "known_error": "On 20 ferromagnetic metals in our tests, given their measured structures and orders, it had the measured easy direction for 16 and the anisotropy constant within a factor of two for 10, but another order can reverse its sign. r²SCAN has no unique form for spins that can tilt. On 60 random magnets with small cells, in the DFT code but with smearing, older PAW data and coarser k-meshes, the spin–orbit part in its multicollinear form, which we trust less, differed from the projected form's by a median of 21%, and had the other sign for 6."}, "notes": ["The anisotropy field is 2K/M, the magnetic hardness is √(K/μ₀M²), and the bound on the energy product is for a coercivity as large as that field.", "With so heavy an element, second variation can be a third off a self-consistent result.", "The anisotropy is for 0 K, and includes the dipolar energy. We haven't tested the orbital moments against measurements.", "An element's sites are numbered as they come in the structure.", "The remaining notes are on the crystal's structure and ground state.", "The magnetic orders were compared without spin–orbit coupling, which is strong on Pt, and can change which is lowest."], "caution": "The crystal's structure or ground state is in some doubt; see the notes after the results.", "values": {"anisotropy_constant_MJ_per_m3": 0.59, "anisotropy_energy_meV_per_magnetic_atom": 0.055, "easy_axis": "a", "hard_axis": "c", "direction_is_clear_of_the_k_point_error": true, "anisotropy_field_T": 4.2, "magnetic_hardness_parameter": 2.44, "bound_on_the_energy_product_kJ_per_m3": 25, "spin_magnetisation_T": 0.35, "orbital_moments_μB": {"spins along a": {"Pd1": 0.065, "Pd2": 0.017, "Pt": 0.153}, "spins along b": {"Pd1": 0.029, "Pd2": 0.032, "Pt": 0.15}}}, "structure": {"cell": {"a": 5.54, "b": 7.861, "c": 2.76}, "sites": [["Pd", "2a", 0, 0, 0], ["Pd", "4f", 0.25, 0.25, 0.5], ["Pt", "2b", 0.5, 0, 0]], "relaxed_in": "r²SCAN", "starting_structure": "a calculated one, made by putting other elements into a structure from the Materials Project or the Crystallography Open Database and relaxing it with the learned potential PET-OMat"}, "ground_state": {"method": "r²SCAN", "program": "dft", "energy_above_hull_meV_per_atom": 0, "magnetic_order": "ferromagnetic"}, "notes_on_the_results": {"notes": ["Spin–orbit coupling is added to the collinear state by second variation. In r²SCAN the spin moments within atomic spheres are Pd1 0.47, Pd2 0.46, Pt 0.49 μB. The magnetic atoms are taken to be those of Pd1, Pd2 and Pt.", "The easiest direction is a. Spins along b cost 0.055 meV per magnetic atom more, and along c, the hardest, 0.462. The barrier between the first two is K = 0.59 MJ/m³, to within about 0.19 from the k-points and how they are summed.", "In meV per magnetic atom, the energy along b less that along a is made of +0.060 from spin–orbit coupling in second variation with smearing, −0.005 from removing the smearing and +0.000 from the dipolar fields between the atoms (without a sample's shape). Half the change in each element's spin–orbit energy is Pd −0.058, Pt +0.055. That splits what two elements cause together equally between them, and would add up to the first part if second order were exact. Here the shares add up to −0.003, which is far from it, so they are at best a rough guide to which element causes the anisotropy.", "Orbital moments are means over a site's atoms, projected on orthogonalised (Löwdin) atomic orbitals, in second variation, and positive where parallel to the atom's spin.", "The dipolar part is summed over the spin density of the run without spin–orbit coupling. It leaves out each atom's field on itself, taking an atom to be all the points that lie nearest to it.", "In its projected form, r²SCAN sees the spin density only along the direction that is being tested, so a tilt of the spins away from that direction has no exchange field. Symmetry lets the spins cant when they lie along some of these directions. The projected form leaves out the energy of that canting, which can exceed the whole anisotropy, and reverse its sign.", "By the DFT code's own check, second variation's spin–orbit part may be off even in sign, through terms of higher order in the coupling or too coarse a k-mesh.", "The finest k-mesh has 18,522 points. The directions' energies are summed on it by tetrahedra, which have no smearing but converge more slowly with the k-mesh. The density, the spin and orbital moments and the elements' shares have a Gaussian smearing of 0.1 eV. The PAW data and the cutoff, of 627 eV, are the defaults of the DFT code.", "The remaining notes are on the crystal's structure and ground state.", "DFT often gives a metal weak moments that the real one lacks, so this one's may not be real."]}, "run_times": {"this_property": ["r²SCAN single point (4 atoms, 686 k-points, spin-polarised): 17 s on 4 vCPUs (Intel Xeon).", "NumPy and SciPy, dipolar sum over the spin density: 2 s on 4 vCPUs (Intel Xeon).", "r²SCAN single point with force-theorem magnetic anisotropy, continued from the converged state, 2 runs (4 atoms, 686 k-points, spin-polarised): 4.2 min (5,488-point k-mesh for the non-self-consistent bands) and 5.5 min (18,522-point k-mesh for the non-self-consistent bands) on 4 vCPUs (Intel Xeon).", "Together these used 40 vCPU-minutes."]}}